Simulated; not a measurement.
{"formula": "TcCl2F5", "space_group": "P-1", "property": "effective masses", "method": {"name": "r²SCAN+rVV10 without spin–orbit coupling or phonons, as the bare bands' conductivity masses, averaged over each edge's carriers at 300 K", "program": "The DFT code and BoltzTraP2 26.3.1"}, "notes": ["A carrier's mass is the harmonic mean over directions.", "The distance to the next band is the least at one k-point, among the states within 0.1 eV of the edge.", "The moments are held in their order, which a real crystal may have lost at 300 K. Another order, even of nearly the same energy, can halve or double a heavy mass.", "Values are capped at 50 mₑ. A heavier mass is only rough, and the interpolation's noise can make it far too light.", "The remaining notes are on the crystal's structure and ground state.", "Without a U, the gap in r²SCAN+rVV10 of a compound with moments on an open d shell can be several times too narrow.", "r²SCAN+rVV10 can choose the wrong magnetic order, or give one to a crystal that really has none."], "caution": "Some of these results are doubtful; see the notes after them.", "values": {"electron_mass_mₑ": 7.7, "electron_masses_by_direction_mₑ": {"at 19° from the normal to the ab plane": 4.8, "at 13° from b": 5.6, "at 24° from a": "over 50"}, "electron_density_of_states_mass_mₑ": 9.4, "effective_density_of_conduction_states_at_300_K_per_cm3": 7.2e+20, "distance_to_the_next_conduction_band_of_its_spin_eV": 0.95, "hole_mass_mₑ": 6.2, "hole_masses_by_direction_mₑ": {"at 11° from [1−1−1]": 3.4, "at 8° from [01−1]": 6.4, "at 8° from a": 27}, "hole_density_of_states_mass_mₑ": 6.6, "effective_density_of_valence_states_at_300_K_per_cm3": 4.3e+20, "distance_to_the_next_valence_band_of_its_spin_eV": 0.02}, "structure": {"cell": {"a": 3.952, "b": 6.223, "c": 6.892, "alpha": 81.24, "beta": 71.49, "gamma": 69.01}, "sites": [["Tc", "1a", 0, 0, 0], ["Cl", "2i", 0.3382, 0.4644, 0.6347], ["F", "1d", 0.5, 0, 0], ["F", "2i", 0.1482, 0.6833, 0.0351], ["F", "2i", 0.1679, 0.9742, 0.7209]], "relaxed_in": "r²SCAN+rVV10", "starting_structure": "a calculated one from the Alexandria database"}, "ground_state": {"method": "r²SCAN+rVV10", "program": "dft", "energy_above_hull_meV_per_atom": 31, "magnetic_order": "antiferromagnetic"}, "notes_on_the_results": {"notes": ["Electrons: 4.80 mₑ at 19° from the normal to the ab plane, 5.64 at 13° from b and 170 at 24° from a, with a harmonic mean of 7.66. Their density-of-states mass, with all bands and valleys, is 9.36 mₑ. At the edge's own wavevector, the next band of its spin lies 1.04 eV higher. Among the states within 0.1 eV of the edge, that vertical distance falls to about 0.95 eV.", "The gap of these bands, 0.43 eV, is well under HSE06's, 1.00, so their edges may be other states than the real ones, or have other shapes.", "The magnetic cell is twice as large as the crystal's primitive cell. That folds the bands, so the next band can be the same one, brought from another wavevector.", "The remaining notes are on the crystal's structure and ground state.", "Started from a learned potential's guess instead, DFT relaxes the crystal into another form, with space group P-1 and 18.49 Å³ per atom, which is 5 meV per atom lower."], "on_the_method": {"known_error": "We have no test on magnets or on bands as narrow as its electrons' and holes', whose masses depend strongly on the functional, and whose real carriers often hop as small polarons."}}, "run_times": {"this_property": ["r²SCAN+rVV10 single point with band energies, 4 runs (16 atoms, 150 k-points, spin-polarised): from 23 s (bands at 283 k-points) to 1.8 min (bands at 320 k-points) on 16 vCPUs, summing to 4.6 min.", "BoltzTraP2, band interpolation and Boltzmann transport (16 atoms, 10 bands, 342 irreducible k-points): 6 s on 4 vCPUs (AMD EPYC).", "Together these used 73 vCPU-minutes."]}}